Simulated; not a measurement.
{"formula": "Cu2Au3Al", "space_group": "Cmmm", "property": "orbital make-up of the electronic states", "method": {"name": "r²SCAN, with Löwdin's projections of the states", "program": "our DFT code", "known_error": "In our tests on 61 crystals, our DFT code and VASP agreed within 0.05 eV on a centre and 1 point on a share nine times in ten, but another choice of orbitals often changes a share by 10 to 60% of itself, and typically moves a centre by 0.1 eV, or by 0.3 for an early metal's d and 0.7 for a metal's p."}, "notes": ["Our DFT code projects the states on free atoms' orbitals, made orthogonal by Löwdin's method, and our own script averages over energy, so counts and shares are approximate.", "A shell's centre is the mean energy of the middle 80% of its filled states, over all its element's atoms, and its marks are the means around their 10% and 90% points. Its count includes its share of the bonds, so a formally empty shell has one too.", "Energies are from the Fermi level, and states are counted down to −12 eV, or −17 for Al 3p. A shell may have gaps between its marks, so its centre is a mean and needn't be a level. Weight in a distant band can pull a mark far out, and the centre too.", "Densities of states are of both spins, and are converged to about 5%, except beside narrow peaks and in dips. Those at the Fermi level are averaged over about 0.1 eV, so beside a steep edge they take in its tail.", "These states are calculated without spin–orbit coupling, which would split Au 5d."], "caution": "Some of these results are doubtful; see the notes after them.", "values": {"filled_shells": {"Cu 3d": {"electrons_per_atom": 9.8, "centre_eV": -2.61, "lower_mark_eV": -4.6, "upper_mark_eV": -1.9}, "Au 5d": {"electrons_per_atom": 9.7, "centre_eV": -5.27, "lower_mark_eV": -6.8, "upper_mark_eV": -2.9}, "Al 3p": {"electrons_per_atom": 2.6, "centre_eV": -4.74, "lower_mark_eV": -8.3, "upper_mark_eV": -0.7}}, "states_at_the_fermi_level_per_eV_per_atom": 0.27, "mean_states_per_eV_per_atom_in_ranges_from_the_fermi_level": {"−1.5 to 0 eV": 0.33, "−0.3 to 0 eV": 0.28, "0 to 0.3 eV": 0.27, "0 to 1.5 eV": 0.24}, "shares_at_the_fermi_level_percent": {"Al 3p": 20, "Au 5d": 15, "Cu 3d": 13, "the rest": 52}, "states_at_the_fermi_level_per_eV_per_atom_of_its_element": {"Cu 3d": 0.1, "Au 5d": 0.078, "Al 3p": 0.32}}, "structure": {"cell": {"a": 4.402, "b": 13.225, "c": 6.149}, "sites": [["Cu", "2a", 0, 0, 0], ["Cu", "2d", 0, 0, 0.5], ["Cu", "4i", 0, 0.3337, 0], ["Au", "4l", 0, 0.5, 0.2465], ["Au", "8n", 0, 0.1684, 0.2518], ["Al", "4j", 0, 0.3388, 0.5]], "relaxed_in": "r²SCAN", "starting_structure": "a calculated one from the Alexandria database"}, "ground_state": {"method": "r²SCAN", "program": "our DFT code", "energy_above_hull_meV_per_atom": 6, "magnetic_order": "none"}, "notes_on_the_results": {"notes": ["Within 1.5 eV of the Fermi level the density of states, per eV and atom and averaged over about 0.1 eV, is highest (0.41) at −1.30 eV. Within 1.5 eV of the Fermi level it is lowest (0.21) at the upper end of that range.", "The rest of the states lies in shells that aren't named, such as most elements' outer s, or in no orbital, as between the atoms. At the Fermi level it is so large that the named shells are a poor description. Most metals' empty p shells aren't projected on, so their neighbours' counts and shares take in part of that weight."]}, "run_times": {"this_property": ["Our DFT code, r²SCAN single point with density of states (12 atoms, 486 k-points, 2,816-point k-mesh for the density of states): 50 s on 16 vCPUs (AMD EPYC)."]}}